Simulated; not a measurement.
{"formula": "Sm3Au3Bi4", "space_group": "I-43d", "property": "point defect", "of": {"defect": "Zr on Sm's site"}, "method": {"name": "DD-RSH-CAM supercell at one k-point, with the atoms held where r²SCAN+rVV10 left them after a search in PBEsol, and corrected for its size", "program": "VASP 6.6.1, with our DFT code for the band gap and the permittivities, and pydefect 0.10.1 for the correction", "known_error": "Seventeen donors' levels were 0.19 eV from measured ones on average, but the six deeper than 0.1 eV were 0.4 off and the worst 1.7."}, "notes": ["Charges from +1 to −1 were calculated, in a supercell of 60 atoms whose images lie 10.1 Å apart. There, at one mean-value k-point, away from Γ, VASP relaxed ten defect structures with PBEsol, and then, with r²SCAN+rVV10, the best at each charge that the defect held. A relaxation stops, often at its first step in the second functional, once it is predicted to gain under 4 meV more in the first or 8 meV in the second, and that gain is counted. One that runs out of steps may have up to 50 meV left. The size correction (after Kumagai and Oba) uses a static permittivity of 36.", "Only the nearest neighbours are listed, so longer bonds may be left out.", "A shallow level's depth isn't the hybrid's own, since the model takes its mass and permittivity from the study in r²SCAN.", "The remaining notes are on the crystal's structure and ground state.", "Sm is calculated as trivalent, with its 4f electrons held in the core, so their moment and levels are left out. Its PAW file is pslibrary's, regenerated with an added f projector that was set by agreement with VASP.", "Sm's empty 4f level may really lie below the conduction band, and narrow the gap.", "Without spin–orbit coupling, the gap in r²SCAN+rVV10 of a compound of Pb, Bi or Po can be far wider than the real one, as it is in PbTe and Bi₂Te₃."], "caution": "Some of these results are doubtful; see the notes after them.", "values": {"host_band_gap_eV": 0.6, "stable_charges": [1, 0], "transition_levels": [{"charges": "+1/0", "above_valence_band_eV": 0.6, "below_conduction_band_eV": 0.0, "kind": "shallow donor"}]}, "structure": {"cell": {"a": 10.136}, "sites": [["Sm", "12a", 0.375, 0, 0.25], ["Au", "12b", 0.875, 0, 0.25], ["Bi", "16c", 0.0896, 0.0896, 0.0896]], "relaxed_in": "r²SCAN+rVV10", "starting_structure": "a calculated one from the Materials Project"}, "ground_state": {"method": "r²SCAN+rVV10", "program": "our DFT code", "energy_above_hull_meV_per_atom": 0, "magnetic_order_without_4f_moments": "none"}, "notes_on_the_results": {"notes": ["VASP then ran DD-RSH-CAM on two of the defect's structures and on the perfect cell, with the atoms held. Those are the states that were stable in r²SCAN or might become so, with any other spin that lay lowest in PBEsol but that neither of the two could hold, and the hybrid hasn't tested any other charge. The valence-band top is the perfect cell's highest level, moved by r²SCAN's step from its k-point to the true top, and the gap of 0.6 eV is DD-RSH-CAM's by our DFT code. Spin–orbit coupling is left out, and may narrow that gap by up to about 1 eV. The 4f electrons of Sm are held in the core, so any band edge, level or trapping that they would bring is left out. DD-RSH-CAM's share of exact exchange falls from 100% at short range to 3% at long range, which is the inverse of the crystal's electronic permittivity, and is half way between at 0.4 Å. Where a band edge is made of d levels whose shell isn't full, DD-RSH-CAM's gap can be far too wide: by 1 to 3 eV in the monoxides from MnO to NiO (Liu et al., 2020, J. Phys.: Condens. Matter 32, 015502). In our tests it is 0.7 eV too wide in TiO₂, whose shell is empty, and in LiCoO₂, whose cobalt has no moment, it is 6.5 eV where HSE06 gives 4.2.", "As the Fermi level rises through the gap, the defect's charge goes from +1 to 0. (+1/0) is shallow: no deeper state of its electron was found, and a hydrogen-like model with a calculated band mass of 0.2 free-electron masses binds it by under 0.01 eV. No negative state was found to be stable in the gap.", "Counting from the valence-band top, the study from r²SCAN+rVV10's energies, in HSE06's gap of 0.8 eV, has (+1/0) shallow, under 0.01 eV from the conduction-band bottom by a hydrogen-like model.", "At a charge of +1, it has 4 Au at 2.95 to 3.00 Å and 8 Bi at 3.30 to 3.61 Å, where Sm had 4 Au at 3.10 Å and 8 Bi at 3.44 to 3.58 Å.", "Where Zr has a partly filled d or f shell, its levels are less sure, since its structures and spins come from semilocal functionals, and a hybrid too can misplace such a shell. At a charge of −1 the extra electrons spread widely from each of the search's usual starting structures that settled in PBEsol, whose conduction band lies too low. So four distorted starting structures were relaxed again at a k-point where that band lies 0.17 eV higher. None gave a settled structure with those electrons localised in the gap. A DX centre isn't ruled out.", "The remaining notes are on the crystal's structure and ground state.", "A further run in VASP shows that spin–orbit coupling may open, close or invert a gap in the ground state."]}, "run_times": {"this_property": ["Our DFT code, r²SCAN DFPT permittivity and Born charges with their ground state (20 atoms, 5×5×5 k-mesh, 10×10×10 k-mesh for the field's response in a reduced basis): 9.5 min on 16 vCPUs (AMD EPYC).", "Our DFT code, RPA@r²SCAN dielectric matrix at one q-point with its ground state (20 atoms, 1 k-point, 2,172 empty bands, 100 eV screening cutoff): 56 s on 16 vCPUs (Intel Xeon).", "Our DFT code, DD-RSH-CAM single point (20 atoms, 3×3×3 k-mesh): 2.4 min on 16 vCPUs (Intel Xeon).", "Our DFT code, DD-RSH-CAM's screened stand-in single point with band energies (20 atoms, 3×3×3 k-mesh, bands at 1 k-point): 3.1 min on 16 vCPUs (Intel Xeon).", "Our DFT code, r²SCAN single point, 2 runs (20 atoms): 16 s (3×3×3 k-mesh) and 39 s (5×5×5 k-mesh) on 4 vCPUs (Intel Xeon).", "Our DFT code, r²SCAN single point with band energies, 2 runs (20 atoms, 4×4×4 k-mesh): 16 s (bands at 20 k-points) and 30 s (bands at 19 k-points) on 16 vCPUs (Intel Xeon).", "Our DFT code, r²SCAN single point with band energies (20 atoms, 32 k-points, bands at 4 k-points): 34 s on 4 vCPUs (Intel Xeon).", "Our DFT code, HSE06 single point with band energies (20 atoms, 3×3×3 k-mesh, bands at 1 k-point): 1.7 min on 16 vCPUs (AMD EPYC).", "Our DFT code, r²SCAN DFPT Γ-point phonons, permittivity and Born charges with their ground state (20 atoms, 5×5×5 k-mesh, 10×10×10 k-mesh for the field's response in a reduced basis): 19 min on 32 vCPUs (Intel Xeon).", "pydefect, finite-size charge corrections, 10 runs: 2 to 3 s each on 4 vCPUs (AMD EPYC), summing to 28 s.", "Its runs, timed or not, include those on the perfect crystal, and the semilocal search for the defect's structures."]}}